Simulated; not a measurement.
{"formula": "FePS3", "space_group": "C2/m", "property": "a calculation that gave no result", "of": "the electronic and static permittivities, Born charges and optical vibrations at Γ", "method": {"name": "the dielectric response, starting from the crystal as relaxed in r²SCAN0", "program": "our DFT code", "in_general": "Perturbation theory gives the electronic permittivity and, except in most magnets, the Born charges. Where it can't take the ground state's functional, another stands in. Harmonic vibrations give the ions' part. Against measurements, r²SCAN's electronic permittivity was typically 5% off (HSE06's 2%), at worst 31% high or 66% low, and the top frequency 3%. Across 120 crystals, r²SCAN's static permittivity was typically 4% off below 20, and 21% above. Our DFT code gives the electrons' response and force constants. A repeat uses VASP. Our own scripts take slopes where runs give only forces or Berry phases, impose symmetry and sum rules, find the modes, and apply Gonze and Lee's formulas."}, "notes": ["Its times may leave out other runs that it had begun."], "structure": {"cell": {"a": 5.964, "b": 10.36, "c": 7.005, "beta": 106.38}, "sites": [["Fe", "4g", 0, 0.1693, 0], ["P", "4i", 0.4474, 0, 0.8384], ["S", "4i", 0.249, 0, 0.2354], ["S", "8j", 0.2418, 0.3363, 0.2374]], "relaxed_in": "r²SCAN0", "starting_structure": "a measured one from the Crystallography Open Database"}, "notes_on_the_results": {"notes": ["The electrons settled in another state."]}, "run_times": {"this_calculation": ["Our DFT code, r²SCAN+rVV10 single point, 2 runs (20 atoms, spin-polarised): 17 s (24 k-points) and 46 s (144 k-points) on 16 vCPUs.", "Our DFT code, r²SCAN+rVV10 relaxation, 2 runs (20 atoms, spin-polarised): 23 s (120 k-points, 2 steps) and 2.0 min (60 k-points, 11 steps) on 16 vCPUs.", "Our DFT code, r²SCAN+rVV10 single point with band energies, 2 runs (20 atoms, 120 k-points, spin-polarised): 35 s (bands at 202 k-points) and 40 s (bands at 38 k-points) on 16 vCPUs.", "Our DFT code, r²SCAN+rVV10 single point with Berry-phase polarisation (20 atoms, 168 k-points, spin-polarised): 3.0 min on 16 vCPUs (AMD EPYC).", "Together these used 2.0 vCPU-hours."]}}